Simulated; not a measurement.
{"material": "amorphous SiO₂/largely crystalline HfO₂ with an oxide layer of 75% Mg and 25% V", "family": "dipole layers between amorphous silica and largely crystalline hafnia", "design": {"dopant": "V", "codopant": "Mg", "share": 75}, "added_cations_1e14_per_cm2": {"Mg": 5.44, "V": 1.81}, "method": "Learned potentials made this structure. NEP89 quenched the two films, and PET-MAD relaxed them, and then, with every mass set to 25 u, melted the middle of the stack at 5000 K, held it at 3200 K for 4.5 ps, cooled it to 1400 K in 9 ps and then to 100 K, and relaxed it. r²SCAN at 500 eV (PAW, Γ point, dipole correction) then relaxed it for up to 12 steps, towards 0.12 eV/Å. Atoms tagged 0 stayed where the potentials put them, and those tagged 2 moved as one body. The undoped stacks' and crystalline oxides' values were calculated beforehand in the DFT code, with the same PAW files. A threshold shift is the vacuum step of a blank, which is the same stack with a layer of HfO₂, less this stack's.", "check_against_measurements": "This method missed its check: for six elements, differences between mean shifts were 0.32 V off, where 0.25 was allowed and predicting no change gives 0.44. That supports a large change's direction, and not its size. The other quantities are unchecked. No measured shift was compared for V.", "limits": "There is no silicon channel, gate metal or fixed charge, and the layer was put at the interface by hand. The potentials have no explicit long-range electrostatics. PET-MAD's energies favour large dipoles more than r²SCAN's do, so it probably exaggerates differences between layers. The slab's free faces can set its gap. The melt's height is fixed by an assumed volume for each oxide, which the added thickness mostly repeats.", "note": "This is one small glass. Its step scatters from glass to glass by 0.6 to 1.2 V, depending on the layer, so only the mean of many is a prediction. A state's shares are as the DFT code divides it among the atoms, and another division would give other shares.", "zero_of_the_shifts": "The blank only adds HfO₂ to HfO₂, which should shift nothing, yet its vacuum step lies 0.26 ± 0.05 V from that of the stack with no layer, for an unknown cause. So the zero of these shifts is unsure by about that much, and those from the blank were mostly more negative than the measured ones.", "threshold_shift_of_all_cells_V": {"mean": -0.298, "standard_error": 0.081, "cells": 127, "mean_from_the_stack_with_no_layer": -0.029}, "r2SCAN": {"vacuum_step_hafnia_less_silica_eV": -1.243, "slab_gap_eV": 1.614, "highest_filled_state_shares": {"O": 0.94, "Si": 0.0, "Hf": 0.03, "Mg": 0.02, "V": 0.0}, "lowest_empty_state_shares": {"O": 0.24, "Si": 0.01, "Hf": 0.0, "Mg": 0.01, "V": 0.74}, "threshold_shift_V": 0.469, "largest_force_left_eV_per_angstrom": 0.09, "dopants": {"Mg": {"effective_coordination_number": 4.03, "oxygen_bond_angstrom": 2.01, "share_of_its_oxygens_on_Si": 0.47, "share_of_its_oxygens_on_Hf": 0.47}, "V": {"effective_coordination_number": 3.87, "oxygen_bond_angstrom": 1.723, "share_of_its_oxygens_on_Si": 0.5, "share_of_its_oxygens_on_Hf": 0.25}}, "Si_O_Si_bridges": 41, "oxygens_on_one_Si": 14, "O_O_bonds": 0}, "structure_from_the_learned_potentials": {"cell_angstrom": [10.5, 10.5, 28.0], "elements": "O O O O O O Si O O O O Si O Si O O O O O O Si Si O O O Si O O Si Si O O Si O O O Si Si O O O Si O Si O Si O O O O O Si Si Si O O Si Si O Si O Si O Si O O O Si O O O Si O O O Hf O O O Hf Hf Hf O O O Hf Hf O O O O O O O O O O O Hf O O Hf O Hf O Hf O O Hf Hf O O Hf O O Hf Hf Hf O O O O O Hf Hf Hf O O O O O O Hf O O O Hf Hf O O Hf Hf O O Mg O Mg O V V Mg O Mg Mg O Mg O O O O O O O", "tags": "1000110101101101010001000110101111010011010010111001100011011011001000101211222212112122121222211111122121122121211221122221211112122112111222121111111111111111111", "positions_angstrom": [[10.281, 7.81, 11.412], [0.661, 9.747, 7.993], [6.392, 0.08, 5.728], [7.056, 6.276, 7.618], [0.11, 2.807, 11.506], [6.537, 4.435, 9.448], [3.548, 4.322, 8.239], [3.725, 0.378, 14.949], [1.014, 5.761, 5.37], [1.507, 9.452, 10.403], [0.697, 7.259, 15.05], [2.032, 4.522, 5.669], [2.635, 7.369, 11.499], [6.64, 9.35, 9.809], [0.21, 8.219, 5.875], [8.911, 2.148, 9.327], [8.786, 9.761, 6.717], [3.491, 5.407, 9.484], [6.623, 9.384, 8.142], [3.448, 2.837, 8.887], [7.683, 5.137, 8.548], [6.214, 7.125, 11.891], [4.848, 4.446, 7.27], [6.923, 8.059, 5.792], [3.56, 4.6, 5.017], [10.428, 5.523, 9.137], [7.8, 7.412, 12.239], [0.083, 6.417, 7.781], [1.503, 10.443, 9.17], [8.781, 2.547, 7.742], [8.168, 9.293, 10.441], [2.781, 4.851, 12.012], [3.266, 1.294, 13.684], [0.206, 4.647, 16.056], [0.452, 0.403, 5.614], [5.754, 6.834, 17.11], [10.4, 6.648, 6.171], [6.131, 1.59, 6.295], [0.275, 3.94, 9.139], [9.354, 9.572, 12.91], [1.228, 3.154, 5.22], [2.009, 7.595, 15.897], [7.602, 1.926, 6.854], [0.953, 1.858, 6.181], [1.052, 6.04, 10.174], [5.069, 4.354, 5.663], [8.853, 5.759, 9.536], [5.922, 8.012, 10.515], [5.813, 5.487, 11.766], [2.431, 1.623, 6.79], [10.278, 2.245, 7.235], [10.407, 2.571, 9.952], [5.576, 1.174, 11.642], [3.51, 1.493, 7.982], [5.62, 2.829, 5.343], [5.017, 1.381, 7.448], [8.865, 8.546, 11.73], [6.493, 4.1, 11.048], [8.871, 6.285, 5.685], [2.544, 5.832, 10.765], [0.916, 1.373, 9.553], [7.275, 6.494, 6.026], [7.89, 3.838, 11.642], [1.295, 8.376, 11.551], [2.263, 4.556, 7.281], [8.531, 4.134, 7.61], [5.861, 0.199, 10.351], [10.399, 9.663, 6.547], [6.222, 5.468, 5.271], [3.064, 0.186, 8.792], [3.376, 7.821, 15.121], [7.186, 9.444, 6.607], [5.494, 2.794, 11.326], [3.987, 10.201, 22.971], [5.542, 1.401, 17.242], [9.087, 8.076, 18.852], [9.223, 2.554, 20.969], [7.483, 7.761, 22.925], [7.489, 10.204, 22.974], [5.734, 3.802, 22.553], [5.537, 2.675, 18.78], [7.486, 1.144, 21.448], [6.79, 0.82, 12.665], [7.418, 1.66, 19.142], [3.984, 2.508, 22.92], [7.458, 0.16, 17.466], [3.989, 6.388, 21.448], [9.236, 0.024, 21.16], [3.592, 3.681, 18.171], [3.984, 4.952, 22.979], [9.558, 1.458, 13.655], [2.229, 2.548, 20.968], [0.489, 4.948, 22.983], [9.231, 7.802, 20.968], [5.738, 0.025, 21.156], [9.326, 6.754, 17.373], [2.235, 0.999, 17.345], [6.003, 4.356, 17.876], [9.767, 5.852, 14.866], [7.43, 6.756, 19.277], [0.703, 3.65, 18.879], [5.739, 9.053, 22.546], [5.732, 2.552, 20.965], [2.255, 2.346, 18.848], [7.484, 4.953, 22.983], [9.352, 2.576, 18.858], [7.799, 5.982, 15.258], [0.479, 2.506, 22.924], [9.233, 3.803, 22.558], [5.716, 8.064, 18.734], [5.738, 5.272, 21.164], [3.999, 1.398, 19.388], [7.486, 6.392, 21.453], [4.008, 6.625, 19.21], [3.85, 9.162, 18.584], [2.24, 9.05, 22.546], [0.49, 6.386, 21.451], [4.096, 0.002, 16.928], [9.322, 1.375, 17.293], [2.245, 7.797, 20.961], [7.479, 2.51, 22.926], [3.993, 7.759, 22.919], [9.237, 5.276, 21.171], [2.244, 7.897, 18.831], [3.986, 1.139, 21.446], [0.111, 5.278, 17.868], [0.598, 6.589, 19.374], [5.83, 9.409, 17.044], [0.464, 1.197, 19.3], [0.494, 7.756, 22.918], [3.256, 2.896, 13.751], [2.238, 5.27, 21.161], [9.237, 9.055, 22.551], [1.824, 8.895, 16.91], [7.368, 9.319, 19.065], [0.487, 10.197, 22.977], [4.322, 5.375, 17.227], [0.376, 10.42, 17.502], [9.102, 9.406, 17.284], [2.234, 0.022, 21.157], [0.485, 1.138, 21.45], [2.235, 3.802, 22.554], [2.262, 6.454, 17.16], [5.739, 7.801, 20.961], [7.519, 5.649, 17.406], [0.49, 9.085, 19.025], [9.211, 3.334, 12.791], [4.17, 0.746, 12.39], [0.252, 0.028, 13.662], [7.795, 1.274, 14.059], [5.951, 6.73, 15.048], [4.581, 5.222, 15.27], [1.452, 3.58, 12.783], [3.517, 8.372, 13.312], [1.644, 1.091, 13.314], [4.202, 4.555, 13.448], [7.506, 0.303, 15.394], [8.822, 4.315, 18.175], [5.339, 7.559, 13.184], [0.32, 10.282, 15.251], [1.542, 9.097, 12.983], [10.384, 4.687, 13.431], [7.481, 2.823, 14.362]]}, "structure_after_r2SCAN": {"cell_angstrom": [10.5, 10.5, 28.0], "elements": "O O O O O O Si O O O O Si O Si O O O O O O Si Si O O O Si O O Si Si O O Si O O O Si Si O O O Si O Si O Si O O O O O Si Si Si O O Si Si O Si O Si O Si O O O Si O O O Si O O O Hf O O O Hf Hf Hf O O O Hf Hf O O O O O O O O O O O Hf O O Hf O Hf O Hf O O Hf Hf O O Hf O O Hf Hf Hf O O O O O Hf Hf Hf O O O O O O Hf O O O Hf Hf O O Hf Hf O O Mg O Mg O V V Mg O Mg Mg O Mg O O O O O O O", "tags": "1000110101101101010001000110101111010011010010111001100011011011001000101211222212112122121222211111122121122121211221122221211112122112111222121111111111111111111", "positions_angstrom": [[10.234, 7.788, 11.276], [0.661, 9.747, 7.993], [6.392, 0.08, 5.728], [7.056, 6.276, 7.618], [0.08, 2.795, 11.489], [6.521, 4.418, 9.407], [3.548, 4.322, 8.239], [3.626, 0.313, 14.811], [1.014, 5.761, 5.37], [1.492, 9.462, 10.387], [0.59, 7.24, 14.858], [2.032, 4.522, 5.669], [2.616, 7.377, 11.428], [6.586, 9.327, 9.781], [0.21, 8.219, 5.875], [8.904, 2.135, 9.319], [8.786, 9.761, 6.717], [3.507, 5.424, 9.459], [6.623, 9.384, 8.142], [3.448, 2.837, 8.887], [7.683, 5.137, 8.548], [6.173, 7.078, 11.798], [4.848, 4.446, 7.27], [6.923, 8.059, 5.792], [3.56, 4.6, 5.017], [10.412, 5.513, 9.124], [7.768, 7.32, 12.122], [0.083, 6.417, 7.781], [1.502, 10.453, 9.16], [8.781, 2.547, 7.742], [8.107, 9.281, 10.406], [2.748, 4.855, 11.958], [3.157, 1.244, 13.567], [0.09, 4.589, 15.801], [0.452, 0.403, 5.614], [5.637, 6.771, 16.908], [10.4, 6.648, 6.171], [6.131, 1.59, 6.295], [0.261, 3.934, 9.125], [9.27, 9.474, 12.85], [1.228, 3.154, 5.22], [1.918, 7.531, 15.688], [7.602, 1.926, 6.854], [0.953, 1.858, 6.181], [1.051, 6.025, 10.14], [5.069, 4.354, 5.663], [8.844, 5.751, 9.541], [5.88, 7.966, 10.43], [5.761, 5.444, 11.702], [2.431, 1.623, 6.79], [10.278, 2.245, 7.235], [10.394, 2.565, 9.938], [5.476, 1.15, 11.555], [3.51, 1.493, 7.982], [5.62, 2.829, 5.343], [5.017, 1.381, 7.448], [8.813, 8.482, 11.645], [6.433, 4.052, 10.993], [8.871, 6.285, 5.685], [2.54, 5.84, 10.72], [0.919, 1.384, 9.534], [7.275, 6.494, 6.026], [7.806, 3.734, 11.604], [1.242, 8.346, 11.479], [2.263, 4.556, 7.281], [8.531, 4.134, 7.61], [5.778, 0.166, 10.283], [10.399, 9.663, 6.547], [6.222, 5.468, 5.271], [3.064, 0.186, 8.792], [3.301, 7.725, 14.939], [7.186, 9.444, 6.607], [5.39, 2.774, 11.247], [3.861, 10.107, 22.722], [5.458, 1.354, 16.995], [8.986, 7.967, 18.606], [9.098, 2.461, 20.72], [7.358, 7.667, 22.676], [7.363, 10.11, 22.724], [5.609, 3.708, 22.304], [5.422, 2.599, 18.538], [7.36, 1.05, 21.199], [6.685, 0.81, 12.577], [7.299, 1.571, 18.912], [3.859, 2.414, 22.671], [7.349, 0.066, 17.27], [3.864, 6.295, 21.198], [9.11, -0.069, 20.91], [3.481, 3.589, 17.93], [3.858, 4.858, 22.73], [9.472, 1.392, 13.512], [2.104, 2.454, 20.719], [0.364, 4.854, 22.734], [9.106, 7.708, 20.719], [5.612, -0.068, 20.907], [9.213, 6.668, 17.088], [2.091, 0.945, 17.113], [5.884, 4.298, 17.694], [9.625, 5.873, 14.697], [7.324, 6.655, 19.034], [0.581, 3.56, 18.616], [5.613, 8.96, 22.296], [5.606, 2.458, 20.716], [2.132, 2.277, 18.608], [7.359, 4.859, 22.734], [9.225, 2.497, 18.613], [7.65, 5.92, 15.047], [0.354, 2.412, 22.675], [9.108, 3.709, 22.309], [5.599, 7.99, 18.524], [5.612, 5.179, 20.914], [3.881, 1.28, 19.105], [7.36, 6.298, 21.204], [3.884, 6.52, 18.977], [3.729, 9.073, 18.422], [2.114, 8.957, 22.297], [0.364, 6.292, 21.202], [3.982, -0.036, 16.812], [9.202, 1.29, 17.06], [2.12, 7.704, 20.712], [7.353, 2.416, 22.677], [3.868, 7.665, 22.67], [9.112, 5.182, 20.922], [2.12, 7.804, 18.601], [3.86, 1.046, 21.197], [-0.014, 5.184, 17.621], [0.452, 6.503, 19.124], [5.691, 9.348, 16.873], [0.34, 1.119, 19.067], [0.369, 7.663, 22.669], [3.146, 2.845, 13.653], [2.112, 5.176, 20.912], [9.111, 8.961, 22.302], [1.742, 8.82, 16.715], [7.266, 9.22, 18.854], [0.362, 10.104, 22.728], [4.204, 5.304, 17.036], [0.262, 10.341, 17.309], [8.995, 9.318, 17.079], [2.108, -0.072, 20.908], [0.359, 1.044, 21.201], [2.11, 3.708, 22.304], [2.144, 6.373, 16.933], [5.613, 7.707, 20.712], [7.39, 5.566, 17.171], [0.38, 8.996, 18.815], [9.147, 3.295, 12.746], [4.064, 0.712, 12.271], [0.168, -0.031, 13.542], [7.725, 1.208, 13.953], [5.824, 6.691, 14.88], [4.499, 5.148, 15.093], [1.377, 3.65, 12.727], [3.486, 8.382, 13.181], [1.555, 1.017, 13.188], [4.172, 4.454, 13.308], [7.41, 0.145, 15.206], [8.7, 4.233, 17.938], [5.302, 7.566, 13.062], [0.237, 10.214, 15.124], [1.459, 9.043, 12.92], [10.263, 4.768, 13.234], [7.439, 2.745, 14.348]]}, "run_times": ["melt and quench of 2 cells with the learned potential PET-MAD, 64 runs (163 atoms): 3,228 to 6,364 s each on 4 vCPUs (AMD EPYC, Intel Xeon).", "r²SCAN relaxation, 128 runs (163 atoms): 107 to 753 s each on 16 vCPUs (AMD EPYC, Intel Xeon).", "HSE06 single point, 4 runs (163 atoms): 547 to 902 s each on 16 vCPUs (AMD EPYC, Intel Xeon)."]}